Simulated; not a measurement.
{"formula": "KAcPo2", "space_group": "R-3m", "property": "refractive index and optical absorption", "method": {"name": "r²SCAN+rVV10 by independent particles, moved to HSE06's gap, without excitons, local fields, phonons or spin–orbit coupling", "program": "dft", "known_error": "In our tests on 54 crystals with direct gaps over 1.2 eV, it missed the refractive index measured below the gap by 3% on average, while Abbe numbers were about a quarter too high, and absorption near the edge was often only half the measured."}, "notes": ["The onsets share the error of HSE06's gap. We have no test against measurement on compounds of Po or At, and in our tests on 56 of Tl, Pb or Bi, HSE06 without spin–orbit coupling missed the measured gap by 0.5 eV on average, and was usually too wide.", "Coordinates of k are in the reciprocal axes of the conventional cell.", "The remaining notes are on the crystal's structure and ground state.", "Nearly all the compounds of Po from which the hull is built are copies of like elements' compounds, so a missing competing phase is likelier than usual.", "Without spin–orbit coupling, the gap in r²SCAN+rVV10 of a compound of Pb, Bi or Po can be far wider than the real one, as it is in PbTe and Bi₂Te₃.", "With spin–orbit coupling a gap in r²SCAN+rVV10 is usually too narrow, so it needn't be nearer the real one than the gap without."], "caution": "Some of these results are doubtful; see the notes after them.", "structure": {"cell": {"a": 4.904, "c": 24.85}, "sites": [["K", "3a", 0, 0, 0], ["Ac", "3b", 0, 0, 0.5], ["Po", "6c", 0, 0, 0.2436]], "relaxed_in": "r²SCAN+rVV10", "starting_structure": "a guess, made by putting other elements into another crystal's structure, with its cell estimated from like compounds, by learned potentials and a fit to DFT's volumes"}, "values": {"refractive_index_at_long_wavelengths": 2.53, "electronic_permittivity": 6.39, "refractive_index_at_589_nm": 2.88, "refractive_index_at_589_nm_by_polarisation": {"across c": 2.97, "along c": 2.69}, "birefringence_at_long_wavelengths": 0.145, "birefringence_at_589_nm": 0.274, "abbe_number": null, "onset_of_direct_absorption_at_1_per_μm_eV": 2.59, "onset_above_band_gap_eV": 0.39, "onset_of_direct_absorption_at_10_per_μm_eV": 2.71, "direct_absorption_at_589_nm_per_μm": 0, "efficiency_of_an_ideal_solar_cell_0.5_μm_thick_by_direct_absorption_percent": 8.8}, "ground_state": {"method": "r²SCAN+rVV10", "program": "dft", "energy_above_hull_meV_per_atom": 0, "magnetic_order": "none"}, "notes_on_the_results": {"notes": ["Every transition is moved up by 0.19 eV, which makes the least direct gap 2.59 eV, as in HSE06. The band gap in HSE06 is 2.20 eV, and without phonons nothing is absorbed between the two.", "The transition across r²SCAN+rVV10's least direct gap, at the zone-boundary point k = (0, 0.5, 1), is allowed: its Kane energy 2|p|²/m is 2.19 eV, as a mean over polarisations (3.3 across c and 0.00 along c). Another strong transition lies only 0.08 eV higher, and isn't counted.", "The polarisations' onsets lie close together: their spread, from where one reaches 1 per μm to where all do, is 0.07 eV.", "Up to 10 eV, the mean ε₂, smoothed by 0.1 eV, has peaks of 10 at 3.2 eV and 12 at 5.2 eV.", "The mean index rises by 0.5503 from 656 to 486 nm, for an Abbe number of 3.4, which doesn't count, since the crystal absorbs at or near those wavelengths.", "Sunlight (AM1.5G) offers 10.7 mA/cm² above the band gap of 2.20 eV, of which a film 500 nm thick on a mirror, with no reflection at its front, absorbs 5.1 by direct transitions. With only the radiative loss of a perfect absorber with that gap, a film's efficiency would be 8.8%. With so indirect a gap a real film also absorbs with a phonon's help, as silicon does, and could be far more efficient.", "Spin–orbit coupling, which is left out, narrows the least direct gap by 0.82 eV, and may move the onsets by as much. The absorption at 589 nm could then be much stronger. A solar cell's efficiency could be far from this one."]}, "run_times": {"this_property": ["HSE06 single point with band energies (4 atoms, 64 k-points, bands at 2 k-points): 19 s on 16 vCPUs (Intel Xeon).", "r²SCAN+rVV10 single point with independent-particle optics, 2 runs (4 atoms, 108 k-points): 27 s (1 k-point for the optics, 22 empty bands) and 6.0 min (42 empty bands, k·p interpolation between the k-points) on 4 vCPUs (Intel Xeon).", "Together these used 31 vCPU-minutes."]}}